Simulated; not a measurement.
{"formula": "BaCa4Te5", "space_group": "C2/m", "property": "Seebeck coefficient against doping and temperature", "of": {"carriers": "electrons"}, "method": {"name": "Boltzmann equation at a constant relaxation time, on r²SCAN's bands with spin–orbit coupling and without rVV10", "program": "The DFT code and BoltzTraP2 26.3.1", "known_error": "In our only tests with gaps over 1 eV in r²SCAN, on three oxides and TiCoSb, whose gaps reach 2.2 eV, it fell short of all 14 measured coefficients, typically by a third."}, "notes": ["BoltzTraP2 interpolated the bands from 443 k-points that symmetry leaves distinct, and misses further points near the edges by about 1 meV.", "Each mass is that of one parabolic band with as many electrons and the same conductivity or Seebeck coefficient.", "The values without an axis are for grains of all orientations side by side. In so low a symmetry the axes are the conductivity's principal ones, which are found anew at each doping and temperature.", "While one sign of carrier conducts, the coefficient depends on how the relaxation time changes with energy, and not on its length. The second set of values has scattering in proportion to the density of states, which in doped crystals missed measurements by more, nearly always falling short, and sometimes had the wrong sign.", "The highest power factor is sought among the dopings of 10¹⁷ to 10²¹ per cm³ that give the coefficient the carriers' own sign, and leave the Fermi level within 0.5 eV of the gap.", "Doping only moves the Fermi level in the static crystal's bands, which is crude at 10²¹ per cm³. Phonon drag and polarons are left out, and whether the crystal can be so doped or so heated isn't calculated.", "The remaining notes are on the crystal's structure and ground state.", "The gap in r²SCAN+rVV10 is typically 20 to 30% too narrow, by our tests.", "With spin–orbit coupling a gap in r²SCAN+rVV10 is usually too narrow, so it needn't be nearer the real one than the gap without."], "structure": {"cell": {"a": 15.209, "b": 4.579, "c": 11.258, "beta": 119.51}, "sites": [["Ba", "2a", 0, 0, 0], ["Ca", "4i", 0.2017, 0, 0.7928], ["Ca", "4i", 0.4038, 0, 0.6006], ["Te", "2c", 0, 0, 0.5], ["Te", "4i", 0.2057, 0, 0.3143], ["Te", "4i", 0.3903, 0, 0.1091]], "relaxed_in": "r²SCAN+rVV10", "starting_structure": "a calculated one from the Alexandria database"}, "values": {"net_doping_per_cm3": [1e+18, 1e+19, 1e+20, 1e+21], "seebeck_coefficient_microvolt_per_K": {"300 K": [-485, -291, -120, -28], "600 K": [-579, -381, -193, -53], "900 K": [-630, -433, -239, -75]}, "seebeck_coefficient_with_scattering_by_density_of_states_microvolt_per_K": {"300 K": [-412, -227, -84, -16], "600 K": [-521, -325, -147, -30], "900 K": [-577, -380, -191, -45]}, "seebeck_coefficient_by_axis_microvolt_per_K": {"best conducting": {"300 K": [-479, -285, -118, -33], "600 K": [-576, -379, -192, -62], "900 K": [-632, -434, -242, -85]}, "second": {"300 K": [-478, -285, -118, -30], "600 K": [-574, -377, -190, -53], "900 K": [-626, -429, -236, -74]}, "third": {"300 K": [-503, -306, -125, -22], "600 K": [-586, -389, -198, -42], "900 K": [-633, -435, -240, -63]}}, "conductivity_over_relaxation_time_1e18_per_ohm_m_s": {"300 K": [0.074, 0.74, 7.2, 63], "600 K": [0.071, 0.71, 7.0, 61], "900 K": [0.068, 0.68, 6.7, 58]}, "conductivity_over_relaxation_time_by_axis_1e18_per_ohm_m_s": {"best conducting": {"300 K": [0.081, 0.8, 7.6, 66], "600 K": [0.075, 0.75, 7.3, 66], "900 K": [0.072, 0.72, 7.1, 64]}, "second": {"300 K": [0.08, 0.79, 7.5, 64], "600 K": [0.074, 0.74, 7.2, 61], "900 K": [0.07, 0.7, 6.8, 58]}, "third": {"300 K": [0.061, 0.62, 6.6, 59], "600 K": [0.065, 0.65, 6.5, 55], "900 K": [0.064, 0.64, 6.3, 51]}}, "undoped_seebeck_coefficient_microvolt_per_K": {"900 K": -235}, "undoped_seebeck_coefficient_with_scattering_by_density_of_states_microvolt_per_K": {"900 K": -85}, "undoped_seebeck_coefficient_by_axis_microvolt_per_K": {"best conducting": {"900 K": -266}, "second": {"900 K": -240}, "third": {"900 K": -197}}, "undoped_conductivity_over_relaxation_time_1e18_per_ohm_m_s": {"900 K": 0.00038}, "undoped_conductivity_over_relaxation_time_by_axis_1e18_per_ohm_m_s": {"best conducting": {"900 K": 0.00039}, "second": {"900 K": 0.00038}, "third": {"900 K": 0.00036}}, "undoped_carriers_of_each_sign_per_cm3": {"900 K": 3300000000000000.0}, "fermi_level_above_the_conduction_band_bottom_eV": {"300 K": [-0.07, -0.01, 0.08, 0.35], "600 K": [-0.21, -0.09, 0.05, 0.35], "900 K": [-0.37, -0.19, 0.01, 0.34]}, "conductivity_mass_in_electron_masses": {"300 K": [0.38, 0.38, 0.39, 0.45], "600 K": [0.39, 0.4, 0.4, 0.46], "900 K": [0.41, 0.41, 0.42, 0.49]}, "seebeck_mass_in_electron_masses": {"300 K": [0.94, 0.95, 0.97, 0.95], "600 K": [0.97, 0.97, 0.98, 0.89], "900 K": [0.96, 0.96, 0.96, 0.86]}, "highest_power_factor_over_relaxation_time_1e10_W_per_m_K2_s": {"300 K": 10, "600 K": 28, "900 K": 47}, "doping_at_that_power_factor_per_cm3": {"300 K": 8e+19, "600 K": 2e+20, "900 K": 3e+20}, "seebeck_coefficient_at_that_power_factor_microvolt_per_K": {"300 K": -132, "600 K": -138, "900 K": -151}, "gap_of_these_bands_eV": 1.6}, "ground_state": {"method": "r²SCAN+rVV10", "program": "dft", "energy_above_hull_meV_per_atom": 26, "magnetic_order": "none"}, "notes_on_the_results": {"notes": ["The bands have a gap of 1.60 eV, against a gap of 1.87 eV without spin–orbit coupling.", "Within 0.3 eV of their bottom, the conduction bands have minima at the zone-boundary point k = (1, 0, 0) (one valley) and at the zone-boundary point k = (0.5, 0.5, 0) (2 valleys, 0.02 eV higher). Here k is in the reciprocal axes of the conventional cell. Valleys with a barrier of under 15 meV between them count as one.", "The undoped values hang on the gap, and the coefficient above all on the assumption that electrons and holes have the same relaxation time. At 900 K they hold only for a perfect crystal, since a real one's defects can outnumber so few carriers. At 300 and 600 K the gap is too wide for the sums to give them."]}, "run_times": {"this_property": ["r²SCAN single point, 2 runs (10 atoms): 12 s (30 k-points) and 18 s (108 k-points) on 4 vCPUs (AMD EPYC).", "r²SCAN single point with band energies (10 atoms, 30 k-points, bands at 64 k-points): 11 s on 16 vCPUs (AMD EPYC).", "r²SCAN single point with band energies, 3 runs (10 atoms, 30 k-points): from 13 s (bands at 20 k-points) to 20 s (bands at 36 k-points) on 4 vCPUs (AMD EPYC), summing to 48 s.", "r²SCAN+SOC single point with band energies, 3 runs (10 atoms, 30 k-points): from 32 s (bands at 35 k-points) to 2.4 min (bands at 263 k-points) on 16 vCPUs (Intel Xeon), summing to 3.8 min.", "BoltzTraP2, band interpolation and Boltzmann transport (10 atoms, 9 bands, 443 irreducible k-points): 4 s on 4 vCPUs (Intel Xeon).", "BoltzTraP2, band interpolation and search for valleys (10 atoms, 9 bands, 443 irreducible k-points): 3 s on 4 vCPUs (Intel Xeon).", "Together these used 70 vCPU-minutes."]}}